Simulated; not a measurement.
{"formula": "LiYCoF6", "space_group": "P4_2nm", "property": "effective masses", "method": {"name": "r²SCAN+U without spin–orbit coupling or phonons, as the bare bands' conductivity masses, averaged over each edge's carriers at 300 K", "program": "The DFT code and BoltzTraP2 26.3.1"}, "notes": ["A carrier's mass is the harmonic mean over directions.", "The distance to the next band is the least at one k-point, among the states within 0.1 eV of the edge.", "A density-of-states mass is that of one band with both spins which would hold as many carriers.", "The moments are held in their order, which a real crystal may have lost at 300 K. Another order, even of nearly the same energy, can halve or double a heavy mass.", "Values are capped at 50 mₑ. A heavier mass is only rough, and the interpolation's noise can make it far too light.", "These masses can depend strongly on the U, and with the same U two codes differed by a quarter in one of our tests. Real carriers in such a crystal may hop as small polarons, which are left out.", "Coordinates of k are in the reciprocal axes of the conventional cell.", "The remaining notes are on the crystal's structure and ground state.", "In our tests on five chlorides and bromides, the gap in r²SCAN with a U was up to 1.5 eV too narrow. We have tested no fluoride, whose gap may be several eV too narrow.", "r²SCAN+U can choose the wrong magnetic order, or give one to a crystal that really has none."], "caution": "Some of these results are doubtful; see the notes after them.", "values": {"electron_mass_mₑ": "over 50", "electron_masses_by_direction_mₑ": {"in the ab plane": "over 50", "along c": "over 50"}, "electron_density_of_states_mass_mₑ": 34, "effective_density_of_conduction_states_at_300_K_per_cm3": 5e+21, "conduction_bottom_at": "near k = (0.27, 0.19, 0)", "distance_to_the_next_conduction_band_of_its_spin_eV": 0.0, "distance_to_the_conduction_bottom_of_the_other_spin_eV": 1.16, "hole_mass_mₑ": "over 50", "hole_masses_by_direction_mₑ": {"in the ab plane": "over 50", "along c": "over 50"}, "hole_density_of_states_mass_mₑ": 28, "effective_density_of_valence_states_at_300_K_per_cm3": 3.7e+21, "valence_top_at": "Z", "distance_to_the_next_valence_band_of_its_spin_eV": 0.0, "distance_to_the_valence_top_of_the_other_spin_eV": 0.87}, "structure": {"cell": {"a": 4.859, "c": 9.687}, "sites": [["Li", "2a", 0, 0, 0], ["Y", "2a", 0, 0, 0.3365], ["Co", "2a", 0, 0, 0.6695], ["F", "4c", 0.1848, 0.1848, 0.8358], ["F", "4c", 0.2013, 0.2013, 0.5108], ["F", "4c", 0.2052, 0.2052, 0.165]], "relaxed_in": "r²SCAN+U (U = 2.3 eV on Co)", "starting_structure": "a calculated one from the Alexandria database"}, "ground_state": {"method": "r²SCAN+U", "program": "dft", "energy_above_hull_meV_per_atom": 82, "magnetic_order": "ferromagnetic", "kind_of_order_is_decided_in_this_method": false}, "notes_on_the_results": {"notes": ["The conduction band comes within 0.02 eV of its bottom at a point near k = (0.17, 0, 0) too.", "Electrons, whose edge lies at a point near k = (0.27, 0.19, 0): 190 mₑ in the ab plane and 220 along c, with a harmonic mean of 200. Their band comes within 0.02 eV of that edge at a point near k = (0.17, 0, 0), where the gap counts as direct. Their density-of-states mass, that of one band with both spins which would hold as many carriers as all their valleys do, is 34.3 mₑ. At the edge's own wavevector, the next band of its spin lies 0.03 eV higher. Among the states within 0.1 eV of the edge, that vertical distance falls to zero. The other spin's edge lies about 1.16 eV higher.", "The valence band comes within 0.02 eV of its top at a point near k = (0.17, 0, 0) too.", "Holes, whose edge lies at Z: 77 mₑ in the ab plane and 520 along c, with a harmonic mean of 110. Their band comes within 0.02 eV of that edge at a point near k = (0.17, 0, 0), where the gap counts as direct. Their density-of-states mass, that of one band with both spins which would hold as many carriers as all their valleys do, is 27.8 mₑ. Two bands of one spin meet at the edge, to within 5 meV. The other spin's edge lies about 0.87 eV lower.", "The remaining notes are on the crystal's structure and ground state.", "The magnetic order is undecided, since the lowest states are too close to rank with confidence."], "on_the_method": {"known_error": "We have no test on magnets or on bands as narrow as its electrons' and holes', whose masses depend strongly on the functional and the U, and whose real carriers often hop as small polarons."}}, "run_times": {"this_property": ["r²SCAN+U single point with band energies, 5 runs (18 atoms, 192 k-points, spin-polarised): from 15 s (bands at 1 k-point) to 2.0 min (bands at 320 k-points) on 16 vCPUs (Intel Xeon), summing to 4.7 min.", "BoltzTraP2, band interpolation and Boltzmann transport (18 atoms, 6 bands, 32 irreducible k-points): 6 s on 4 vCPUs (AMD EPYC).", "Together these used 76 vCPU-minutes."]}}